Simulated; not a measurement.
{"formula": "MnSe2Br", "space_group": "C2/m", "property": "band gap", "method": {"name": "HSE06, without phonons or spin–orbit coupling", "program": "dft", "known_error": "In our tests HSE06 and r²SCAN disagreed on which magnets are half-metals, as on Co₂MnSi and Co₂FeSi, and we have no test of one spin's gap against measurement."}, "notes": ["HSE06 exaggerates a metal's splitting of the spins, and can make a half-metal of one that really has no such gap, or no moments.", "The calculation keeps the crystal's symmetry, so it could miss a gap that needs orbitals or charges to order, or atoms to pair.", "The remaining notes are on the crystal's structure and ground state.", "Without a U, r²SCAN+rVV10 can turn an insulating sulfide or selenide with moments into a metal, as r²SCAN did GaV₄S₈ in our tests, though most such metals had no gap in HSE06 either.", "r²SCAN+rVV10 can give a metal moments that are too large, or that the real one lacks, and can choose the wrong order."], "caution": "The crystal's structure or ground state is in some doubt; see the notes after the results.", "structure": {"cell": {"a": 13.082, "b": 3.604, "c": 9.864, "beta": 126.13}, "sites": [["Mn", "4i", 0.2358, 0, 0.1459], ["Se", "4i", 0.1275, 0, 0.8417], ["Se", "4i", 0.4058, 0, 0.8611], ["Br", "4i", 0.3407, 0, 0.4389]], "relaxed_in": "r²SCAN+rVV10", "starting_structure": "a calculated one from the Open Quantum Materials Database"}, "values": {"band_gap_eV": 0.0, "gap_of_one_spin_eV": 1.93}, "ground_state": {"method": "r²SCAN+rVV10", "program": "dft", "energy_above_hull_meV_per_atom": 97, "band_gap_eV": 0.0, "magnetic_order": "ferromagnetic", "kind_of_order_is_decided_in_this_method": false}, "notes_on_the_results": {"notes": ["It is a half-metal in HSE06: the minority spin has a gap of 1.93 eV, with the Fermi level about 0.1 eV above the gap's lower edge.", "In r²SCAN+rVV10 it isn't a half-metal.", "The remaining notes are on the crystal's structure and ground state.", "The crystal's relaxation began in space group P-1 with 8 atoms in the primitive cell, and ended within 0.03 Å of the higher symmetry of space group C2/m.", "The magnetic order is undecided, since the lowest states are too close to rank with confidence.", "The gap depends on the order: in r²SCAN+rVV10 and on the same k-points, another state, with opposed spins and no net moment, has a gap of 0.37 eV."]}, "run_times": {"this_property": ["HSE06 single point with band energies, 2 runs (8 atoms, 96 k-points, bands at 12 k-points, spin-polarised): 1.9 to 3.5 min each on 16 vCPUs (Intel Xeon).", "PBEsol+U single point, 2 runs (8 atoms, 16 k-points, spin-polarised): 9 to 11 s each on 4 vCPUs (Intel Xeon).", "PBEsol+U search for the lowest filling of the orbitals (8 atoms, 16 k-points, spin-polarised, light settings): 9 s on 4 vCPUs (Intel Xeon).", "Together these used 89 vCPU-minutes."]}}